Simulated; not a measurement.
{"formula": "Y4Al2O9", "space_group": "P2_1/c", "property": "point defect", "of": {"defect": "Zr on Y's site", "site": ["Y", "4e", 0.0232, 0.0956, 0.3064]}, "method": {"name": "DD-RSH-CAM supercell at one k-point, with the atoms held where r²SCAN left them after a search in PBEsol, and corrected for its size", "program": "VASP 6.6.1, with our DFT code for the band gap and the permittivities, and pydefect 0.10.1 for the correction", "known_error": "Seventeen donors' levels were 0.19 eV from measured ones on average, but the six deeper than 0.1 eV were 0.4 off and the worst 1.7."}, "notes": ["VASP then ran DD-RSH-CAM on four of the defect's structures and on the perfect cell, with the atoms held. Those are the states that were stable in r²SCAN or might become so, with any other spin that lay lowest in PBEsol but that neither of the two could hold, and the hybrid hasn't tested any other charge. The valence-band top is the perfect cell's highest level, moved by r²SCAN's step from its k-point to the true top, and the gap of 7.7 eV is DD-RSH-CAM's by our DFT code. DD-RSH-CAM's share of exact exchange falls from 100% at short range to 29% at long range, which is the inverse of the crystal's electronic permittivity, and is half way between at 0.3 Å.", "Where Zr has a partly filled d or f shell, its levels are less sure, since its structures and spins come from semilocal functionals, and a hybrid too can misplace such a shell.", "Each charge's spin was chosen at a k-point that splits degenerate levels, and in PBEsol unless another came close there, so a higher one may be the true one. Only the nearest neighbours are listed, so longer bonds may be left out.", "The remaining notes are on the crystal's structure and ground state.", "The gap in r²SCAN is typically 20 to 30% too narrow, by our tests."], "caution": "Some of these results are doubtful; see the notes after them.", "structure": {"cell": {"a": 7.373, "b": 10.47, "c": 11.136, "beta": 108.53}, "sites": [["Y", "4e", 0.0232, 0.0956, 0.3064], ["Y", "4e", 0.1624, 0.621, 0.5845], ["Y", "4e", 0.3394, 0.1272, 0.9382], ["Y", "4e", 0.476, 0.6098, 0.2146], ["Al", "4e", 0.217, 0.1798, 0.6277], ["Al", "4e", 0.3459, 0.6777, 0.886], ["O", "4e", 0.0738, 0.2349, 0.4807], ["O", "4e", 0.0777, 0.506, 0.3932], ["O", "4e", 0.2115, 0.0171, 0.653], ["O", "4e", 0.2107, 0.7366, 0.2526], ["O", "4e", 0.2309, 0.2387, 0.2687], ["O", "4e", 0.304, 0.5185, 0.8389], ["O", "4e", 0.3628, 0.731, 0.0378], ["O", "4e", 0.4334, 0.2391, 0.6163], ["O", "4e", 0.436, 0.5074, 0.608]], "relaxed_in": "r²SCAN", "starting_structure": "a measured one from the Crystallography Open Database"}, "values": {"host_band_gap_eV": 7.7, "stable_charges": [1, 0, -1], "further_charges_may_be_stable": true, "transition_levels": [{"charges": "+1/0", "above_valence_band_eV": 6.53, "below_conduction_band_eV": 1.17}, {"charges": "0/-1", "above_valence_band_eV": 6.83, "below_conduction_band_eV": 0.88}]}, "ground_state": {"method": "r²SCAN", "program": "our DFT code", "energy_above_hull_meV_per_atom": 20, "magnetic_order": "none"}, "notes_on_the_results": {"notes": ["Charges from +1 to −1 were calculated, in a supercell of 120 atoms whose images lie 11.2 Å apart. There, at one mean-value k-point, away from Γ, VASP relaxed 13 defect structures with PBEsol, and then, with r²SCAN, the best at each charge that the defect held. A relaxation stops, often at its first step in the second functional, once it is predicted to gain under 4 meV more in the first or 8 meV in the second, and that gain is counted. One that runs out of steps may have up to 50 meV left. The size correction (after Kumagai and Oba) uses a static permittivity of 11.9 to 15.7 by axis. Of three sites it is on the one that is lowest at a charge of +1, by 0.22 and 0.22 eV in PBEsol. Its other charges were started only there, and on another site its levels may differ. Of the four sites that Y has, only three were calculated.", "As the Fermi level rises through the gap, the defect's charge goes from +1 to 0, then −1. (+1/0) lies 6.53 eV above the valence-band top and 1.17 eV below the conduction-band bottom. (0/−1) lies 6.83 eV above the valence-band top and 0.88 eV below the conduction-band bottom.", "Counting from the valence-band top, the study from r²SCAN's energies, in HSE06's gap of 6.0 eV, has (+1/0) at 4.77 eV. That puts (+1/0) 1.27 eV below HSE06's conduction-band bottom. That study's energy at a charge of 0 isn't plain r²SCAN's, whose self-interaction tends to spread a carrier. The trapped electron's energy is taken from its orbital, as calculated in the same structure without that carrier. Not all of that study's levels are settled.", "At a charge of +1, it has 6 O at 2.07 to 2.23 Å, where Y had 6 O at 2.21 to 2.36 Å. At a charge of 0, with one unpaired electron and 91% of the atoms' spin on one Zr, it has 6 O at 2.15 to 2.33 Å, where Y had 6 O at 2.21 to 2.36 Å. At a charge of −1, it has 6 O at 2.07 to 2.36 Å, where Y had 6 O at 2.21 to 2.36 Å, and lies 0.4 Å off the site.", "With self-interaction taken out, the study in r²SCAN traps an electron 1.27 eV from the conduction-band bottom, at a charge of 0. Methods can differ by half an eV or more on such a carrier, even on one structure.", "No starting structure put a second electron into the first one's distortion, so a state with two may lie lower than any here, which would deepen its level or add one.", "In the study in r²SCAN, the last electron at a charge of −1 is bound hardly more deeply, if at all, than one that traps itself in the perfect crystal, which gains perhaps 0.40 eV with its self-interaction avoided. So it may belong or pass to the host, and that charge may not be stable. In our tests on nine oxides of Zn, Cd or main-group metals, DD-RSH-CAM's gap was always wider than the measured one, by 0.7 eV on average. So this gap may be too wide, and levels may lie nearer one edge or both than is given."]}, "run_times": {"this_property": ["Our DFT code, r²SCAN DFPT permittivity and Born charges with their ground state (60 atoms, 12 k-points, further k-points of its own for the field's response): 46 s on 16 vCPUs (AMD EPYC).", "Our DFT code, RPA@r²SCAN dielectric matrix at one q-point with its ground state (60 atoms, 2 k-points, 3,400 empty bands, 100 eV screening cutoff): 6.1 min on 16 vCPUs (AMD EPYC).", "Our DFT code, DD-RSH-CAM single point (60 atoms, 6 k-points): 2.9 min on 32 vCPUs (AMD EPYC).", "Our DFT code, DD-RSH-CAM's screened stand-in single point with band energies (60 atoms, 6 k-points, bands at 1 k-point): 3.2 min on 32 vCPUs (AMD EPYC).", "Our DFT code, r²SCAN single point (60 atoms, 12 k-points): 19 s on 4 vCPUs (AMD EPYC 9R45).", "Our DFT code, HSE06 single point with band energies (60 atoms, 6 k-points, bands at 1 k-point): 3.1 min on 32 vCPUs (AMD EPYC).", "Our DFT code, r²SCAN single point with band energies (60 atoms, 24 k-points, bands at 4 k-points): 19 s on 16 vCPUs (AMD EPYC).", "Our DFT code, r²SCAN DFPT Γ-point phonons, permittivity and Born charges with their ground state (60 atoms, 12 k-points, further k-points of its own for the field's response): 4.7 min on 16 vCPUs (AMD EPYC).", "pydefect, finite-size charge corrections, 20 runs: 2 to 4 s each on 4 vCPUs, summing to 51 s.", "Its runs, timed or not, include those on the perfect crystal, and the semilocal search for the defect's structures."]}}